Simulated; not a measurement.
{"formula": "CoSnGe", "space_group": "F-43m", "property": "optical response and colour of a metal", "method": {"name": "r²SCAN", "program": "dft", "known_error": "In our tests on 21 metals, its reflectance near 633 nm missed the measured one by 4 percentage points in the median, but by 19 to 28 in copper, TiN and AuAl₂, and in an earlier test by 38 in VN."}, "notes": ["The spectrum is that of independent particles, without local fields or spin–orbit coupling. The free electrons' damping isn't calculated, but taken as 0.1 eV. The transitions between bands are smeared by 0.1 eV, and their lifetimes, which would smooth peaks and dips, are left out.", "A reflectance is a flat surface's at normal incidence, and the colour is that of its mirror reflection in daylight. They and ε are means over polarisations. The film is free-standing and has that mean ε, and the sunlight is AM1.5G. The sphere is far smaller than the wavelength, and a value for a range is a mean over photon energy. The dip is the lowest clear local minimum from 390 to 750 nm, and its place is only rough.", "The lowest plasmon is taken as the first energy at which ε₁ rises through zero with an ε₂ under 2, or under 5 if that zero is sharp. The strongest peak of energy loss can lie far higher. Over 8 eV ε₁ often grazes zero, so the plasmon can be many eV wide, and another zero could have counted. Its energy hasn't been tested against measurement.", "The remaining notes are on the crystal's structure and ground state.", "r²SCAN puts the magnetic metals Cr, Fe and Co too low in energy beside many of their compounds, so one that has been made can seem unstable, most of all where that element is among its competing phases. r²SCAN puts grey tin, the reference for Sn, about 0.1 eV per atom too far below white tin, the metal (against the real difference in Mehl et al., arXiv:2010.07168). So a metal's formation energy can be about 0.1 eV too high for each Sn atom, as our fit to measured intermetallics also finds, with a wide scatter. That changes its energy above the hull only where elemental Sn is a competing phase."], "values": {"unscreened_plasma_energy_of_free_electrons_eV": 5.23, "lowest_plasmon_eV": 16.97, "interband_onset_eV": null, "reflectance_percent": {"450 nm": 43, "550 nm": 61, "633 nm": 50, "650 nm": 49}, "permittivity_at_633_nm": {"ε1": 10, "ε2": 22}, "dip_in_reflectance": {"wavelength_nm": 410, "reflectance_percent": 34}, "interband_ε2": {"0.5 eV": 35, "0.75 eV": 23, "1 eV": 19, "1.25 eV": 16, "1.5 eV": 14, "2 eV": 23, "3 eV": 8.9, "5 eV": 10}, "colour_CIELAB": {"L*": 80, "a*": -10, "b*": 14, "C*": 17}, "sunlight_absorbed_by_an_opaque_piece_percent": 45, "daylight_through_a_10_nm_film_percent": 20, "absorption_of_a_small_sphere_in_water_um2_per_um3": {"400 to 700 nm": 15, "700 to 1350 nm": 7.1}, "mean_interband_ε2_from_800_to_2500_nm": 20}, "structure": {"cell": {"a": 5.891}, "sites": [["Co", "4a", 0, 0, 0], ["Sn", "4c", 0.25, 0.25, 0.25], ["Ge", "4d", 0.75, 0.75, 0.75]], "relaxed_in": "r²SCAN", "starting_structure": "a calculated one from the Alexandria database"}, "ground_state": {"method": "r²SCAN", "program": "dft", "energy_above_hull_meV_per_atom": 145, "magnetic_order": "none"}, "notes_on_the_results": {"notes": ["The mean ε₁ first rises through zero at 1.40 eV, but with an ε₂ of 16 that is too damped to count as a plasmon. The lowest zero that is sharp, or has little loss, is the plasmon at 16.97 eV.", "Up to 8 eV, the mean ε₂ of the transitions between bands has local peaks of 28 at 2.1 eV, 31 at 4.2 eV and 6.9 at 6.9 eV. It is already over 1 at 0.3 eV, the lowest energy that is looked at, so no onset is given. A clear window, in which it stays under 1 just above the plasmon, is looked for only where the plasmon lies under 5 eV.", "Between 0.5 and 5 eV, a small sphere of it in water absorbs with its most prominent peak at 2.88 eV, where its cross-section for each volume is 24 μm² per μm³ and ε is 1.7 + 10i. By 5 eV that cross-section has risen further, to 33. The sphere's plasmon needs ε₁ near −3.5 and a small ε₂."]}, "run_times": {"this_property": ["r²SCAN single point with independent-particle optics (3 atoms, 11×11×11 k-mesh, 21 empty bands): 51 s on 4 vCPUs (AMD EPYC)."]}}